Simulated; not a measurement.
{"formula": "LaYS3", "space_group": "P2_1/m", "property": "orbital make-up of the electronic states", "method": {"name": "r²SCAN, with Löwdin's projections of the states", "program": "our DFT code", "known_error": "In our tests on 61 crystals, our DFT code and VASP agreed within 0.05 eV on a centre and 1 point on a share nine times in ten, but another choice of orbitals often changes a share by 10 to 60% of itself, and typically moves a centre by 0.1 eV, or by 0.3 for an early metal's d and 0.7 for a metal's p."}, "notes": ["Our DFT code projects the states on free atoms' orbitals, made orthogonal by Löwdin's method, and our own script averages over energy, so counts and shares are approximate.", "A shell's centre is the mean energy of the middle 80% of its filled states, over all its element's atoms, and its marks are the means around their 10% and 90% points. Its count includes its share of the bonds, so a formally empty shell has one too.", "The shares of the highest filled and the lowest empty state are means over any states that are degenerate with them. Those within 0.3 eV can differ, since a flatter band nearby can outweigh that state.", "The rest of the states lies in shells that aren't named, such as most elements' outer s, or in no orbital, as between the atoms. Most metals' empty p shells aren't projected on, so their neighbours' counts and shares take in part of that weight.", "The d shells of La and Y are wide enough to take in part of the neighbours' states, so their weight in the filled states can be too high.", "The f shell of La is empty in the free atom, so its count is mixed in from other states, and its weight in the filled states depends much on the projection.", "r²SCAN puts the empty f levels of La too low, so their share of the lowest empty states can be too high.", "The remaining notes are on the crystal's structure and ground state.", "The gap in r²SCAN is typically 20 to 30% too narrow, by our tests."], "values": {"filled_shells": {"La 5d": {"electrons_per_atom": 1.7, "centre_eV": null, "lower_mark_eV": null, "upper_mark_eV": -1.2}, "La 4f": {"electrons_per_atom": 0.2, "centre_eV": -1.67, "lower_mark_eV": -4.8, "upper_mark_eV": -0.7}, "Y 4d": {"electrons_per_atom": 1.7, "centre_eV": null, "lower_mark_eV": null, "upper_mark_eV": -1.2}, "S 3p": {"electrons_per_atom": 4.7, "centre_eV": -2.09, "lower_mark_eV": -3.5, "upper_mark_eV": -0.8}}, "shares_within_0.3_eV_of_the_valence_band_top_percent": {"S 3p": 91, "Y 4d": 3, "La 5d": 2, "La 4f": 1, "the rest": 3}, "shares_within_0.3_eV_of_the_conduction_band_bottom_percent": {"La 5d": 55, "Y 4d": 27, "S 3p": 7, "La 4f": 4, "the rest": 6}, "shares_of_the_highest_filled_state_percent": {"S 3p": 95, "La 4f": 1, "Y 4d": 1, "La 5d": 1, "the rest": 2}, "shares_of_the_lowest_empty_state_percent": {"La 5d": 56, "Y 4d": 29, "S 3p": 5, "La 4f": 3, "the rest": 7}}, "structure": {"cell": {"a": 11.136, "b": 4.028, "c": 21.773, "beta": 101.27}, "sites": [["La", "2e", 0.0912, 0.25, 0.364], ["La", "2e", 0.1998, 0.25, 0.0369], ["La", "2e", 0.309, 0.25, 0.2332], ["La", "2e", 0.698, 0.25, 0.2668], ["Y", "2e", 0.03, 0.25, 0.8502], ["Y", "2e", 0.1799, 0.25, 0.5462], ["Y", "2e", 0.4469, 0.25, 0.9165], ["Y", "2e", 0.523, 0.25, 0.5876], ["S", "2e", 0.0372, 0.25, 0.2297], ["S", "2e", 0.1249, 0.25, 0.663], ["S", "2e", 0.255, 0.25, 0.8233], ["S", "2e", 0.3636, 0.25, 0.4644], ["S", "2e", 0.453, 0.25, 0.134], ["S", "2e", 0.4935, 0.25, 0.7202], ["S", "2e", 0.6438, 0.25, 0.0137], ["S", "2e", 0.6575, 0.25, 0.4016], ["S", "2e", 0.7484, 0.25, 0.6732], ["S", "2e", 0.795, 0.25, 0.8649], ["S", "2e", 0.914, 0.25, 0.5363], ["S", "2e", 0.9423, 0.25, 0.0565]], "relaxed_in": "r²SCAN", "starting_structure": "a calculated one from the Materials Project"}, "ground_state": {"method": "r²SCAN", "program": "our DFT code", "energy_above_hull_meV_per_atom": 0, "magnetic_order": "none"}, "notes_on_the_results": {"notes": ["Part of La 5d lies far down, among the s bands, which pull its lower mark down to −11.7 eV, and can pull its centre too, which comes out at −3.49 eV, so neither is given as a value.", "Part of Y 4d lies far down, among the s bands, which pull its lower mark down to −11.7 eV, and can pull its centre too, which comes out at −3.45 eV, so neither is given as a value.", "Energies are from the valence-band top, and states are counted down to −12 eV, or −17 for La 5d, Y 4d and S 3p. A shell may have gaps between its marks, so its centre is a mean and needn't be a level. Weight in a distant band can pull a mark far out, and the centre too."]}, "run_times": {"this_property": ["Our DFT code, r²SCAN single point with density of states (40 atoms, 54 k-points, 210-point k-mesh for the density of states): 2.5 min on 16 vCPUs (AMD EPYC)."]}}